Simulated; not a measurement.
{"formula": "Ag2GeO3", "space_group": "P2_12_12_1", "property": "point defect", "of": {"defect": "C on O's site", "site": ["O", "4a", 0.1945, 0.6436, 0.7107]}, "method": {"name": "DD-RSH-CAM supercell at one k-point, with the atoms held where r²SCAN left them after a search in PBEsol, and corrected for its size", "program": "VASP 6.6.1, with our DFT code for the band gap and the permittivities, and pydefect 0.10.1 for the correction", "known_error": "Four deep acceptors' levels were 0.4 to 1.2 eV deeper than measured."}, "notes": ["Those differ slightly, which adds to the error of any difference between the runs, and can by itself fail a check.", "Charges from +2 to −2 were calculated, in a supercell of 96 atoms whose images lie 11.6 Å apart. There, at one mean-value k-point, away from Γ, VASP relaxed 16 defect structures with PBEsol, and then, with r²SCAN, the best at each charge that the defect held. A relaxation stops, often at its first step in the second functional, once it is predicted to gain under 4 meV more in the first or 8 meV in the second, and that gain is counted. One that runs out of steps may have up to 50 meV left. The size correction (after Kumagai and Oba) uses a static permittivity of 9.2 to 9.7 by axis, from our DFT code's perturbation theory with r²SCAN. That functional gives this crystal a direct gap of only 0.51 eV, so the permittivity is a rough one, from a coarse k-mesh that avoids the points of high symmetry. Of three sites it is on the one that is lowest at a charge of −2, by 0.48 and 0.60 eV in PBEsol. Its other charges were started only there, and on another site its levels may differ.", "Each charge's spin was chosen in PBEsol, at a k-point that splits degenerate levels, so a higher one may be the true one. Only the nearest neighbours are listed, so longer bonds may be left out.", "In our tests on nine oxides of Zn, Cd or main-group metals, DD-RSH-CAM's gap was always wider than the measured one, by 0.7 eV on average. So this gap may be too wide, and levels may lie nearer one edge or both than is given.", "The remaining notes are on the crystal's structure and ground state.", "r²SCAN puts Cu's and Ag's filled d levels too high, so such a compound's gap is typically 0.8 to 1.5 eV too narrow, and can close."], "caution": "Some of these results are doubtful; see the notes after them.", "values": {"host_band_gap_eV": 2.11, "stable_charges": [2, 0, -1], "transition_levels": [{"charges": "+2/0", "above_valence_band_eV": 0.99, "below_conduction_band_eV": 1.11}, {"charges": "0/-1", "above_valence_band_eV": 1.95, "below_conduction_band_eV": 0.15}]}, "structure": {"cell": {"a": 4.655, "b": 6.985, "c": 10.569}, "sites": [["Ag", "4a", 0.0174, 0.1039, 0.2729], ["Ag", "4a", 0.0905, 0.1292, 0.6245], ["Ge", "4a", 0.019, 0.6319, 0.5646], ["O", "4a", 0.1516, 0.9154, 0.959], ["O", "4a", 0.1945, 0.6436, 0.7107], ["O", "4a", 0.2279, 0.3282, 0.9404]], "relaxed_in": "r²SCAN", "starting_structure": "a calculated one from the Materials Project"}, "ground_state": {"method": "r²SCAN", "program": "our DFT code", "energy_above_hull_meV_per_atom": 15, "magnetic_order": "none"}, "notes_on_the_results": {"notes": ["VASP then ran DD-RSH-CAM on five of the defect's structures and on the perfect cell, with the atoms held. Those are the states that were stable in r²SCAN or might become so, and the hybrid hasn't tested any other charge. The valence-band top is the perfect cell's highest level, moved by r²SCAN's step from its k-point to the true top, and the gap of 2.1 eV is DD-RSH-CAM's by our DFT code. DD-RSH-CAM's share of exact exchange falls from 100% at short range to 19% at long range, which is the inverse of the crystal's electronic permittivity, and is half way between at 0.4 Å.", "As the Fermi level rises through the gap, the defect's charge goes from +2 to 0, then −1. (+2/0) lies 0.99 eV above the valence-band top and 1.11 eV below the conduction-band bottom. It takes more than one electron at once (negative U), and there the charge +1 lies 0.45 eV higher. (0/−1) lies 1.95 eV above the valence-band top and 0.15 eV below the conduction-band bottom.", "Counting from the valence-band top, the study from r²SCAN's energies, in HSE06's gap of 1.3 eV, has (+2/+1) at 0.41 eV; (+1/0) at 0.71 eV. That puts (+2/+1) 0.90 eV and (+1/0) 0.60 eV below HSE06's conduction-band bottom.", "At a charge of −1, with one unpaired electron and 54% of the atoms' spin on one C and one Ag, it has 1 Ge at 1.89 Å and 3 Ag at 2.06 to 2.12 Å, where O had 1 Ge at 1.75 Å and 3 Ag at 2.19 to 2.31 Å. At a charge of 0, with two unpaired electrons and 36% of the atoms' spin on one C, it has 1 Ge at 1.91 Å and 3 Ag at 2.09 Å, where O had 1 Ge at 1.75 Å and 3 Ag at 2.19 to 2.31 Å. At a charge of +2, it has 1 O at 1.16 Å and 2 Ag at 2.08 to 2.26 Å, where O had 1 Ge at 1.75 Å and 3 Ag at 2.19 to 2.31 Å (of which 1 Ag is now 3.67 Å away and 1 Ge is now 2.93 Å away), and lies 1.3 Å off the site, and one Ge atom has moved 1.4 Å off its site.", "At a charge of +2, DD-RSH-CAM leaves a force of 3.1 eV/Å, net of any in the perfect cell, on an atom, so that state might gain up to some tenths of an eV by relaxing."]}, "run_times": {"this_property": ["Our DFT code, r²SCAN DFPT permittivity and Born charges with their ground state (24 atoms, 120 k-points, 440-point k-mesh for the density and further k-points of its own for the field's response): 12 min on 16 vCPUs (Intel Xeon).", "Our DFT code, RPA@r²SCAN dielectric matrix at one q-point with its ground state (24 atoms, 2 k-points, 1,433 empty bands, 150 eV screening cutoff): 34 s on 16 vCPUs (AMD EPYC).", "Our DFT code, DD-RSH-CAM single point (24 atoms, 64 k-points): 3.1 min on 32 vCPUs (Intel Xeon).", "Our DFT code, DD-RSH-CAM's screened stand-in single point with band energies (24 atoms, 64 k-points, bands at 1 k-point): 1.9 min on 32 vCPUs (AMD EPYC).", "Our DFT code, r²SCAN single point (24 atoms, 36 k-points): 24 s on 4 vCPUs (AMD EPYC).", "Our DFT code, HSE06 single point with band energies (24 atoms, 64 k-points, bands at 1 k-point): 2.7 min on 32 vCPUs (AMD EPYC).", "Our DFT code, r²SCAN single point with band energies (24 atoms, 64 k-points, bands at 4 k-points): 1.7 min on 4 vCPUs (Intel Xeon).", "Our DFT code, r²SCAN DFPT permittivity and Born charges with their ground state (24 atoms, 30 k-points): 5.7 min on 16 vCPUs (AMD EPYC).", "Our DFT code, r²SCAN DFPT Γ-point phonons with their ground state (24 atoms, 30 k-points): 79 min on 16 vCPUs (AMD EPYC).", "pydefect, finite-size charge corrections, 20 runs: 1 to 3 s each on 4 vCPUs (AMD EPYC), summing to 42 s.", "Its runs, timed or not, include those on the perfect crystal, and the semilocal search for the defect's structures."]}}